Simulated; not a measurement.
{"material": "amorphous SiO₂/largely crystalline HfO₂ with an oxide layer of 75% Pm and 25% Eu", "family": "dipole layers between amorphous silica and largely crystalline hafnia", "design": {"dopant": "Eu", "codopant": "Pm", "share": 75}, "added_cations_1e14_per_cm2": {"Eu": 1.81, "Pm": 5.44}, "method": "Learned potentials made this structure. NEP89 quenched the two films, and PET-MAD relaxed them, and then, with every mass set to 25 u, melted the middle of the stack at 5000 K, held it at 3200 K for 4.5 ps, cooled it to 1400 K in 9 ps and then to 100 K, and relaxed it. r²SCAN in VASP at 420 eV (PAW, Γ point, dipole correction) then relaxed it for up to 12 steps, towards 0.12 eV/Å. Atoms tagged 0 stayed where the potentials put them, and those tagged 2 moved as one body. A threshold shift is the vacuum step of a blank, which is the same stack with a layer of HfO₂, less this stack's. The learned potential is poor for open 4f shells, so it melted Y in place of Eu, and only the DFT relaxation tells the two apart. There Eu is trivalent, with its 4f electrons held in the core, so their levels are left out of the gap. The learned potential is poor for open 4f shells, so it melted La in place of Pm, and only the DFT relaxation tells the two apart. There Pm is trivalent, with its 4f electrons held in the core, so their levels are left out of the gap. Our DFT code has no PAW file of Eu, Gd or Yb with 4f in the core, so VASP calculated these cells. The undoped ones are our DFT code's.", "check_against_measurements": "This method missed its check: for six elements, differences between mean shifts were 0.32 V off, where 0.25 was allowed and predicting no change gives 0.44. That supports a large change's direction, and not its size. The other quantities are unchecked. No measured shift was compared for Eu. No measured shift was compared for Pm.", "limits": "There is no silicon channel, gate metal or fixed charge, and the layer was put at the interface by hand. The potentials have no explicit long-range electrostatics. PET-MAD's energies favour large dipoles more than r²SCAN's do, so it probably exaggerates differences between layers. The slab's free faces can set its gap. The melt's height is fixed by an assumed volume for each oxide, which the added thickness mostly repeats.", "note": "This is one small glass. Its step scatters from glass to glass by 0.6 to 1.2 V, depending on the layer, so only the mean of many is a prediction. A state's shares are of its weight inside VASP's PAW spheres, and another division would give other shares.", "caution": "Some of these results are doubtful; see the notes after them.", "zero_of_the_shifts": "The blank only adds HfO₂ to HfO₂, which should shift nothing, yet its vacuum step lies 0.26 ± 0.05 V from that of the stack with no layer, for an unknown cause. So the zero of these shifts is unsure by about that much, and those from the blank were mostly more negative than the measured ones.", "threshold_shift_of_all_cells_V": {"mean": -0.5, "standard_error": 0.063, "cells": 128, "mean_from_the_stack_with_no_layer": -0.236}, "r2SCAN": {"vacuum_step_hafnia_less_silica_eV": -1.003, "slab_gap_eV": 3.82, "highest_filled_state_shares": {"O": 0.87, "Si": 0.0, "Hf": 0.01, "Eu": 0.06, "Pm": 0.07}, "lowest_empty_state_shares": {"O": 0.17, "Si": 0.0, "Hf": 0.8, "Eu": 0.0, "Pm": 0.04}, "threshold_shift_V": -0.693, "largest_force_left_eV_per_angstrom": 0.15, "dopants": {"Eu": {"effective_coordination_number": 5.24, "oxygen_bond_angstrom": 2.328, "share_of_its_oxygens_on_Si": 0.58, "share_of_its_oxygens_on_Hf": 0.25}, "Pm": {"effective_coordination_number": 5.0, "oxygen_bond_angstrom": 2.34, "share_of_its_oxygens_on_Si": 0.35, "share_of_its_oxygens_on_Hf": 0.57}}, "Si_O_Si_bridges": 44, "oxygens_on_one_Si": 8, "O_O_bonds": 0}, "structure_from_the_learned_potentials": {"cell_angstrom": [10.5, 10.5, 29.0], "elements": "O O O O O Si Si O O O O O O O Si O O Si O O O Si Si Si Si O O Si O O O Si O Si O O O O O O O Si O O O Si O Si O O Si Si O O Si O Si O O Si Si O O O Si O Si O O Si O Si O O O O Hf Hf O Hf Hf O O O O O O O O Hf O O Hf Hf O Hf O Hf Hf O O O Hf O Hf Hf O Hf O Hf O O O O Hf O Hf Hf O Hf O Hf O Hf O O O O O O O O O O O O O O O Hf Hf Hf O O O O O O O Eu Pm Pm Pm Pm Pm O O Eu O Pm O O O O", "tags": "00010000110000011110000101110100111110010010011010111110110100111001111021121221221111122221212221111121122211212212122211121112221211222121211211111111111111111111", "positions_angstrom": [[8.595, 2.858, 5.073], [7.49, 2.323, 7.383], [4.572, 2.184, 7.668], [4.626, 4.374, 12.022], [8.938, 7.068, 8.325], [7.246, 3.088, 5.974], [4.482, 1.883, 6.078], [7.182, 4.684, 6.257], [5.981, 9.857, 13.353], [4.484, 0.161, 9.535], [0.291, 10.341, 7.738], [3.583, 8.041, 5.621], [9.866, 8.601, 6.032], [5.073, 6.066, 6.185], [10.054, 2.414, 5.675], [7.187, 3.851, 11.458], [1.984, 5.485, 12.432], [4.186, 1.738, 9.199], [5.758, 1.871, 12.425], [5.875, 2.416, 5.394], [7.478, 7.368, 6.223], [3.532, 6.531, 6.225], [8.811, 2.454, 8.305], [2.223, 9.352, 11.709], [6.568, 6.095, 6.76], [8.901, 4.104, 8.816], [2.621, 1.964, 9.651], [5.662, 3.218, 11.504], [2.935, 6.519, 7.746], [3.025, 4.883, 10.042], [10.207, 0.818, 5.337], [3.209, 9.513, 6.209], [2.596, 2.938, 12.077], [8.385, 9.21, 11.178], [8.841, 8.366, 12.469], [0.246, 2.454, 11.14], [8.976, 1.175, 9.228], [2.65, 5.409, 5.412], [6.499, 6.269, 8.381], [5.18, 2.684, 10.06], [4.184, 0.282, 5.833], [2.167, 3.931, 5.953], [0.701, 5.704, 9.025], [8.343, 9.506, 7.85], [10.048, 2.59, 7.285], [6.294, 7.292, 9.69], [3.699, 0.268, 14.497], [9.527, 10.202, 8.747], [6.427, 6.271, 10.95], [0.786, 3.398, 5.249], [3.01, 4.522, 11.68], [1.74, 1.926, 11.053], [9.683, 9.454, 10.178], [2.471, 8.855, 10.185], [9.566, 5.614, 9.062], [2.064, 4.099, 7.587], [3.777, 9.206, 9.279], [1.836, 0.425, 11.672], [1.741, 9.798, 5.613], [7.689, 5.428, 11.536], [8.673, 8.107, 7.056], [3.147, 9.31, 7.811], [9.089, 5.812, 10.654], [3.719, 9.221, 12.318], [6.799, 0.71, 12.923], [3.262, 2.797, 5.548], [2.335, 5.307, 8.658], [7.283, 8.498, 10.191], [4.864, 8.015, 9.464], [4.403, 9.509, 13.735], [10.22, 6.407, 14.775], [0.245, 10.005, 6.148], [4.023, 2.737, 23.86], [5.293, 2.659, 20.252], [0.143, 4.396, 18.249], [1.581, 2.736, 23.921], [6.451, 1.003, 19.755], [2.731, 4.486, 23.495], [9.231, 7.985, 21.906], [9.636, 1.116, 19.521], [0.142, 6.235, 22.396], [9.272, 9.741, 23.856], [5.123, 6.253, 20.249], [1.663, 6.026, 16.773], [9.073, 3.644, 15.204], [5.544, 9.747, 20.294], [1.905, 9.369, 16.705], [9.271, 2.74, 23.859], [6.83, 2.738, 23.913], [2.73, 0.985, 23.494], [6.51, 0.988, 22.095], [7.866, 8.076, 18.141], [7.977, 4.487, 23.488], [9.088, 4.395, 19.664], [1.581, 9.734, 23.919], [0.144, 2.737, 22.39], [9.233, 0.994, 21.903], [4.519, 4.405, 19.715], [1.705, 2.765, 17.847], [6.204, 0.927, 17.817], [2.436, 7.555, 19.463], [2.689, 4.313, 18.939], [2.73, 7.984, 23.496], [5.004, 7.586, 17.956], [1.475, 9.403, 18.627], [5.392, 6.238, 22.386], [6.506, 4.488, 22.097], [7.977, 7.987, 23.488], [3.935, 4.1, 14.94], [6.714, 6.324, 17.942], [3.983, 0.988, 21.909], [8.37, 4.863, 17.544], [6.83, 6.238, 23.912], [4.023, 9.74, 23.866], [9.128, 7.848, 19.744], [3.982, 7.992, 21.909], [4.332, 8.177, 19.74], [7.98, 0.988, 23.486], [1.259, 0.987, 22.105], [0.146, 9.735, 22.39], [10.407, 6.14, 20.255], [1.342, 6.087, 18.691], [7.927, 6.128, 19.763], [5.393, 2.737, 22.387], [0.949, 0.979, 18.497], [7.684, 1.346, 14.102], [10.463, 2.829, 20.264], [1.257, 4.488, 22.109], [1.583, 6.235, 23.927], [4.026, 6.238, 23.863], [10.492, 9.686, 20.173], [6.831, 9.738, 23.914], [5.566, 4.602, 18.051], [3.147, 1.88, 16.897], [9.228, 4.493, 21.904], [3.979, 4.492, 21.906], [9.272, 6.237, 23.868], [7.982, 2.588, 19.538], [1.258, 7.982, 22.107], [7.906, 9.923, 17.235], [5.392, 9.738, 22.391], [10.232, 4.949, 16.15], [0.685, 1.267, 14.24], [6.508, 7.989, 22.097], [6.512, 6.301, 15.969], [0.085, 7.785, 18.339], [6.437, 9.47, 16.06], [1.137, 3.42, 16.053], [7.812, 0.176, 11.729], [2.722, 2.366, 14.714], [9.585, 2.424, 13.216], [7.431, 2.904, 16.638], [4.305, 10.112, 16.786], [0.594, 9.574, 14.855], [3.945, 6.032, 15.758], [1.182, 8.53, 12.63], [8.224, 5.76, 12.993], [10.468, 6.61, 12.64], [8.069, 10.243, 19.501], [7.417, 7.857, 14.548], [4.409, 8.207, 14.683], [9.05, 9.201, 15.747], [3.37, 9.837, 18.955], [8.96, 1.199, 17.483]]}, "structure_after_r2SCAN": {"cell_angstrom": [10.5, 10.5, 29.0], "elements": "O O O O O Si Si O O O O O O O Si O O Si O O O Si Si Si Si O O Si O O O Si O Si O O O O O O O Si O O O Si O Si O O Si Si O O Si O Si O O Si Si O O O Si O Si O O Si O Si O O O O Hf Hf O Hf Hf O O O O O O O O Hf O O Hf Hf O Hf O Hf Hf O O O Hf O Hf Hf O Hf O Hf O O O O Hf O Hf Hf O Hf O Hf O Hf O O O O O O O O O O O O O O O Hf Hf Hf O O O O O O O Eu Pm Pm Pm Pm Pm O O Eu O Pm O O O O", "tags": "00010000110000011110000101110100111110010010011010111110110100111001111021121221221111122221212221111121122211212212122211121112221211222121211211111111111111111111", "positions_angstrom": [[8.595, 2.858, 5.073], [7.49, 2.323, 7.383], [4.572, 2.184, 7.668], [4.775, 4.335, 11.93], [8.938, 7.068, 8.325], [7.246, 3.088, 5.974], [4.482, 1.883, 6.078], [7.182, 4.684, 6.257], [6.333, 9.697, 13.113], [4.589, 0.115, 9.487], [0.291, 10.341, 7.738], [3.583, 8.041, 5.621], [9.866, 8.601, 6.032], [5.073, 6.066, 6.185], [10.054, 2.414, 5.675], [7.287, 3.834, 11.377], [2.165, 5.449, 12.354], [4.274, 1.69, 9.186], [5.928, 1.806, 12.403], [5.875, 2.416, 5.394], [7.478, 7.368, 6.223], [3.532, 6.531, 6.225], [8.811, 2.454, 8.305], [2.47, 9.255, 11.726], [6.568, 6.095, 6.76], [8.916, 4.102, 8.796], [2.706, 1.901, 9.624], [5.806, 3.158, 11.468], [2.935, 6.519, 7.746], [3.104, 4.834, 9.976], [10.207, 0.818, 5.337], [3.209, 9.513, 6.209], [2.762, 2.903, 12.018], [8.502, 9.194, 11.171], [8.998, 8.287, 12.384], [0.404, 2.135, 11.253], [8.968, 1.171, 9.225], [2.65, 5.409, 5.412], [6.499, 6.269, 8.381], [5.295, 2.598, 10.045], [4.184, 0.282, 5.833], [2.167, 3.931, 5.953], [0.717, 5.704, 9.057], [8.343, 9.506, 7.85], [10.048, 2.59, 7.285], [6.351, 7.304, 9.698], [4.192, -0.113, 14.41], [9.527, 10.202, 8.747], [6.491, 6.28, 10.947], [0.786, 3.398, 5.249], [3.17, 4.48, 11.607], [1.942, 1.802, 11.076], [9.766, 9.431, 10.139], [2.55, 8.825, 10.168], [9.572, 5.61, 9.043], [2.064, 4.099, 7.587], [3.84, 9.184, 9.246], [2.305, 0.368, 11.754], [1.741, 9.798, 5.613], [7.739, 5.405, 11.529], [8.673, 8.107, 7.056], [3.147, 9.31, 7.811], [9.111, 5.794, 10.621], [3.971, 8.924, 12.236], [7.0, 0.679, 12.92], [3.262, 2.797, 5.548], [2.335, 5.307, 8.658], [7.32, 8.542, 10.227], [4.93, 8.007, 9.41], [4.834, 9.159, 13.564], [10.594, 6.277, 14.637], [0.245, 10.005, 6.148], [4.737, 2.503, 23.407], [5.946, 2.451, 19.841], [0.777, 4.253, 17.853], [2.295, 2.502, 23.467], [7.096, 0.812, 19.389], [3.445, 4.252, 23.042], [9.945, 7.751, 21.453], [10.244, 0.885, 19.1], [0.856, 6.001, 21.943], [9.986, 9.507, 23.403], [5.843, 5.998, 19.812], [2.366, 5.807, 16.326], [9.632, 3.37, 14.79], [6.242, 9.502, 19.852], [2.638, 9.109, 16.466], [9.985, 2.506, 23.406], [7.544, 2.504, 23.46], [3.444, 0.751, 23.041], [7.224, 0.754, 21.642], [8.454, 7.856, 17.782], [8.691, 4.253, 23.034], [9.755, 4.172, 19.269], [2.295, 9.5, 23.466], [0.858, 2.503, 21.937], [9.947, 0.76, 21.449], [5.15, 4.175, 19.293], [2.219, 2.556, 17.595], [6.766, 0.84, 17.467], [3.095, 7.315, 19.07], [3.314, 4.144, 18.559], [3.444, 7.75, 23.043], [5.569, 7.252, 17.585], [2.139, 9.167, 18.342], [6.106, 6.004, 21.933], [7.22, 4.254, 21.643], [8.691, 7.753, 23.035], [4.522, 3.784, 14.733], [7.322, 6.09, 17.623], [4.697, 0.754, 21.455], [8.997, 4.575, 17.151], [7.544, 6.004, 23.459], [4.737, 9.506, 23.413], [9.794, 7.611, 19.311], [4.696, 7.758, 21.456], [4.98, 7.937, 19.339], [8.694, 0.754, 23.033], [1.973, 0.753, 21.651], [0.86, 9.501, 21.936], [11.098, 5.94, 19.826], [2.01, 5.892, 18.222], [8.621, 5.878, 19.356], [6.107, 2.503, 21.934], [1.515, 0.69, 18.087], [7.778, 1.286, 14.195], [11.215, 2.597, 19.761], [1.971, 4.254, 21.656], [2.297, 6.001, 23.474], [4.74, 6.004, 23.41], [11.104, 9.431, 19.779], [7.545, 9.504, 23.461], [6.255, 4.294, 17.668], [3.733, 1.706, 16.723], [9.942, 4.26, 21.45], [4.693, 4.258, 21.453], [9.986, 6.003, 23.414], [8.656, 2.369, 19.251], [1.972, 7.748, 21.654], [8.368, 9.745, 16.89], [6.106, 9.504, 21.937], [10.712, 4.659, 15.805], [1.105, 0.643, 14.267], [7.222, 7.755, 21.644], [7.061, 6.029, 15.691], [0.731, 7.592, 17.886], [6.798, 9.264, 15.878], [1.649, 3.114, 15.784], [8.143, 0.223, 11.797], [3.234, 2.085, 14.472], [9.987, 1.678, 13.313], [7.92, 2.703, 16.301], [4.825, 10.115, 16.625], [1.06, 9.006, 14.889], [4.634, 5.756, 15.514], [1.383, 8.458, 12.609], [8.269, 5.77, 12.972], [10.636, 6.492, 12.476], [8.688, 10.045, 19.08], [7.678, 7.715, 14.327], [5.112, 7.744, 14.287], [9.398, 9.033, 15.374], [4.001, 9.644, 18.727], [9.471, 1.035, 17.096]]}, "notes_on_the_results": {"known_limit": "Where our DFT code holds a lanthanide's 4f shell in the core, it uses pslibrary's PAW files with an added f projector. That projector was set by agreement with VASP, so a repeat in VASP isn't wholly independent. "}, "run_times": ["melt and quench of 2 cells with the learned potential PET-MAD, 64 runs (164 atoms): 1,916 to 7,999 s each on 4 vCPUs (AMD EPYC, Intel Xeon).", "r²SCAN relaxation in VASP, 128 runs (164 atoms): 861 to 7,116 s each on 16 vCPUs (AMD EPYC, Intel Xeon).", "HSE06 single point in VASP, 4 runs (164 atoms): 1,146 to 2,007 s each on 16 vCPUs (AMD EPYC)."]}